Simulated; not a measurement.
{"formula": "YNbRu2", "space_group": "Fm-3m", "property": "Mössbauer parameters", "of": {"nucleus": "99Ru"}, "method": {"name": "r²SCAN", "program": "dft", "known_error": "In our tests its isomer shifts missed 11 measured ones by 0.06 mm/s on average, of a range of 1.9."}, "notes": ["The parameters are for atoms at rest. Velocities are for the γ ray of 89.4 keV.", "The isomer shift is against Ru metal, from the density at the nucleus by a straight line that is fitted to the measured shifts of 11 sites. Four of those are complex ions, which we calculated in salts of our own choice."], "values": {"sites": {"Ru": {"isomer_shift_mm_per_s": -0.09, "quadrupole_coupling_mm_per_s": 0}}}, "structure": {"cell": {"a": 6.522}, "sites": [["Y", "4a", 0, 0, 0], ["Nb", "4b", 0.5, 0.5, 0.5], ["Ru", "8c", 0.25, 0.25, 0.25]], "relaxed_in": "r²SCAN", "starting_structure": "a calculated one from the Open Quantum Materials Database"}, "ground_state": {"method": "r²SCAN", "program": "dft", "energy_above_hull_meV_per_atom": 68, "magnetic_order": "none"}, "notes_on_the_results": {"notes": ["By Löwdin's projections, Ru's d orbitals hold 7.40 electrons. These counts move charge from anions to cations, so they compare only between sites with like neighbours, and to about 0.03 electron.", "The remaining notes are on the crystal's structure and ground state.", "The crystal lies 68 meV per atom above another structure of this formula, one from OQMD in space group P4/mmm."]}, "run_times": {"this_property": ["r²SCAN single point with electric field gradients, 2 runs (4 atoms): 14 s (18×18×18 k-mesh) and 20 s (24×24×24 k-mesh) on 4 vCPUs (Intel Xeon).", "r²SCAN single point (4 atoms, 15×15×15 k-mesh): 10 s on 4 vCPUs (Intel Xeon).", "Together these used 2.9 vCPU-minutes."]}}